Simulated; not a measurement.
{"formula": "MnTi4Se8", "space_group": "F-43m", "property": "orbital make-up of the electronic states", "method": {"name": "r²SCAN, with Löwdin's projections of the states", "program": "our DFT code", "known_error": "In our tests on 61 crystals, our DFT code and VASP agreed within 0.05 eV on a centre and 1 point on a share nine times in ten, but another choice of orbitals often changes a share by 10 to 60% of itself, and typically moves a centre by 0.1 eV, or by 0.3 for an early metal's d and 0.7 for a metal's p."}, "notes": ["Our DFT code projects the states on free atoms' orbitals, made orthogonal by Löwdin's method, and our own script averages over energy, so counts and shares are approximate.", "A shell's centre is the mean energy of the middle 80% of its filled states, over all its element's atoms, and its marks are the means around their 10% and 90% points. Its count includes its share of the bonds, so a formally empty shell has one too.", "Energies are from the Fermi level, and states are counted down to −12 eV, or −17 for Ti 3d and Se 4p. A shell may have gaps between its marks, so its centre is a mean and needn't be a level. Weight in a distant band can pull a mark far out, and the centre too.", "Densities of states are of both spins, and are converged to about 5%, except beside narrow peaks and in dips. Those at the Fermi level are averaged over about 0.1 eV, so beside a steep edge they take in its tail.", "The rest of the states lies in shells that aren't named, such as most elements' outer s, or in no orbital, as between the atoms. Most metals' empty p shells aren't projected on, so their neighbours' counts and shares take in part of that weight.", "These states are calculated without spin–orbit coupling, which would split Se 4p.", "The remaining notes are on the crystal's structure and ground state.", "Without a U, r²SCAN can turn an insulating sulfide or selenide with moments into a metal, as r²SCAN did GaV₄S₈ in our tests, though most such metals had no gap in HSE06 either.", "r²SCAN can give a metal moments that are too large, or that the real one lacks, and can choose the wrong order."], "caution": "The crystal's structure or ground state is in some doubt; see the notes after the results.", "structure": {"cell": {"a": 10.575}, "sites": [["Mn", "4a", 0, 0, 0], ["Ti", "16e", 0.3844, 0.3844, 0.3844], ["Se", "16e", 0.1346, 0.1346, 0.1346], ["Se", "16e", 0.6233, 0.6233, 0.6233]], "relaxed_in": "r²SCAN", "starting_structure": "a calculated one from the Alexandria database"}, "values": {"filled_shells": {"Mn 3d": {"electrons_per_atom": 5.3, "centre_eV": -3.58, "lower_mark_eV": -4.9, "upper_mark_eV": -1.8}, "Ti 3d": {"electrons_per_atom": 2.6, "centre_eV": -2.85, "lower_mark_eV": null, "upper_mark_eV": -0.3}, "Se 4p": {"electrons_per_atom": 4.6, "centre_eV": -3.34, "lower_mark_eV": -5.0, "upper_mark_eV": -1.7}}, "states_at_the_fermi_level_per_eV_per_atom": 0.48, "mean_states_per_eV_per_atom_in_ranges_from_the_fermi_level": {"−1.5 to 0 eV": 0.26, "−0.3 to 0 eV": 0.41, "0 to 0.3 eV": 0.57, "0 to 1.5 eV": 0.91}, "shares_at_the_fermi_level_percent": {"Ti 3d": 84, "Se 4p": 12, "the rest": 3}, "states_at_the_fermi_level_per_eV_per_atom_of_its_element": {"Mn 3d": 0.024, "Ti 3d": 1.32, "Se 4p": 0.096}}, "ground_state": {"method": "r²SCAN", "program": "our DFT code", "energy_above_hull_meV_per_atom": 31, "magnetic_order": "ferromagnetic"}, "notes_on_the_results": {"notes": ["Part of Ti 3d lies far down, among the s bands, which pull its lower mark down to −6.8 eV, so that isn't given as a value.", "Within 1.5 eV of the Fermi level the density of states, per eV and atom and averaged over about 0.1 eV, is highest (1.82) at +0.85 eV. It stays above half of that from +0.73 to +1.03 eV. Within 1.5 eV of the Fermi level it is lowest (0.048) at −0.55 eV.", "The remaining notes are on the crystal's structure and ground state.", "The crystal lies 31 meV per atom above another structure of this formula, one built by analogy with a form of FeTi₄Se₈, in space group C2/m.", "A distortion to a lower symmetry strains the crystal by up to 0.4% and shifts atoms by up to 0.05 Å, which is averaged out in the structure that is given."]}, "run_times": {"this_property": ["Our DFT code, r²SCAN single point with density of states (13 atoms, 7×7×7 k-mesh, 13×13×13 k-mesh for the density of states, spin-polarised): 2.8 min on 16 vCPUs (Intel Xeon)."]}}